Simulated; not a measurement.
{"formula": "K6MnS4", "space_group": "P6_3mc", "property": "lattice thermal conductivity", "of": {"temperature_K": 600}, "method": {"name": "the phonons' Boltzmann equation with three-phonon, four-phonon and isotope scattering but none by spins, and wave-like tunnelling between branches, on forces from r²SCAN+rVV10", "program": "The DFT code, phono3py 4.13 and FourPhonon 1.3, with our own scripts for the force constants", "known_error": "In our tests near 300 K, some in PBEsol, crystals that were too anharmonic for this method or had imaginary modes came out at 0.3 to 4 times the measured value."}, "notes": ["The forces are those of the antiferromagnetic state that was calculated, at 0 K. Heat that the spins carry is left out, and so is their scattering of phonons. That scattering would lower the lattice's part, above all where the spins are disordered. In our test at 300 K, MnF₂, MnO and MnTe, and NiO and Fe₂O₃ with a U, came out at 0.7 to 1.4 times their measured conductivities, but Cr₂O₃ at 3.4 times.", "An element's sites are numbered in the order in which the structure lists them.", "Wavevectors q are in the reciprocal axes of the conventional cell.", "The remaining notes are on the crystal's structure and ground state.", "Without a U, the gap in r²SCAN+rVV10 of a compound with moments on an open d shell can be several times too narrow.", "r²SCAN+rVV10 can choose the wrong magnetic order, or give one to a crystal that really has none."], "caution": "Some of these results are doubtful; see the notes after them.", "structure": {"cell": {"a": 9.815, "c": 7.583}, "sites": [["K", "6c", 0.1467, 0.8533, 0], ["K", "6c", 0.4717, 0.5283, 0.3199], ["Mn", "2b", "1/3", "2/3", 0.704], ["S", "2b", "1/3", "2/3", 0.0272], ["S", "6c", 0.196, 0.804, 0.6048]], "relaxed_in": "r²SCAN+rVV10", "starting_structure": "a measured one from the Crystallography Open Database"}, "values": {"conductivity_W_per_m_K": null}, "ground_state": {"method": "r²SCAN+rVV10", "program": "dft", "energy_above_hull_meV_per_atom": 0, "magnetic_order": "antiferromagnetic"}, "notes_on_the_results": {"notes": ["The conductivity isn't settled, since in displacements as large as thermal motion's at 600 K the cubic forces are 36.2% of the harmonic ones, and we trust force constants of the lattice at rest only up to 30%. Its phonons' widths are on average 7.1% of their frequencies. The fitted force constants give no imaginary phonon.", "The solution itself came to 0.80 W/(m K), as a mean over directions. That and the figures below may be far off, and count as no values. In our tests, crystals that were too anharmonic mostly came out at 0.4 to 0.9 times their measured conductivities, but CuI at 4 times. The force constants were fitted to the forces in 64 randomly displaced supercells, with Born charges found by perturbation theory with PBEsol+U, on the crystal as relaxed in that, with a U of 3.9 eV on Mn.", "By direction, the solution came to 0.80 W/(m K) in the plane of a and b, and 0.79 along c.", "The heat capacity is 1.42 MJ/(m³ K). In displacements as large as classical thermal motion's, the cubic forces are 36% of the harmonic ones. The strongest bonds set that figure, which says little of a loosely held atom. Over all the modes, most of which carry little heat, the phonons' widths are on average 7.1% of their frequencies. Four-phonon collisions make 14% of the scattering of those that carry the heat.", "Half of the heat is carried by phonons below 36 cm⁻¹, and nine tenths below 101, in a spectrum that reaches 292 and whose widest gap runs from 217 to 253. Half is carried by free paths of over 12 nm, in modes that hold 0.56% of the heat capacity. Half is carried by phonons that are faster than 2.2 km/s, and half by those that live longer than 4.9 ps. These medians follow whichever modes still carry the heat, so more scattering can raise them.", "By frequency, in steps of 20 cm⁻¹ from zero, the shares of the heat are 18, 44, 19, 7, 2, 3 and 3%, with 4% above 140. By branch, counted from the lowest at each wavevector, the first 6 carry 26, 25, 26, 3, 3 and 2%, and the other 60 together 16%.", "These are the 8 modes with the largest shares of the heat on this mesh of 343 wavevectors, each with its number of equivalent wavevectors, its frequency, speed and lifetime, and their joint share: branch 3 at q = (1/7, 0, 0), ×6, 25 cm⁻¹, 4.5 km/s, 10 ps, 7.4%; branch 3 at q = (1/7, 0, 1/7), ×12, 36 cm⁻¹, 4.0 km/s, 5.6 ps, 6.3%; branch 1 at q = (1/7, 0, 1/7), ×12, 19 cm⁻¹, 2.2 km/s, 18 ps, 6.1%; branch 2 at q = (1/7, 0, 0), ×6, 14 cm⁻¹, 2.5 km/s, 22 ps, 4.7%; branch 2 at q = (1/7, 0, 1/7), ×12, 20 cm⁻¹, 2.3 km/s, 11 ps, 4.2%; branch 1 at q = (1/7, 0, 0), ×6, 13 cm⁻¹, 2.4 km/s, 18 ps, 3.7%; branch 3 at q = (0, 0, 1/7), ×2, 25 cm⁻¹, 3.9 km/s, 13 ps, 3.1%; branch 1 at q = (1/7, 1/7, 1/7), ×12, 26 cm⁻¹, 2.1 km/s, 8.6 ps, 2.0%. The modes nearest Γ also stand for the longer waves that the mesh misses, so their shares, and those of the lowest frequencies, depend on the mesh.", "It would be 11% higher without four-phonon scattering, the same with one isotope of each element, and the same by relaxation times, which treat every collision as resisting the flow. Tunnelling between modes gives 35% of it, or 0.28 W/(m K), which is left out of the shares of the heat above. Our own correction for the longest sound waves, which phono3py's mesh samples poorly, gives 11% of the conductivity. In grains of 100 nm, whose walls scatter every phonon, it is 0.71 W/(m K), or 89% as much. That includes 0.28 W/(m K) of tunnelling, which was calculated again with the walls' scattering added to the modes' widths. Of the heat in those grains, tunnelling aside, half is carried below 36 cm⁻¹ and nine tenths below 113, and the lowest three branches carry 73%. Tunnelling isn't calculated again for the mean values without four-phonon scattering and with one isotope of each element, but is held at 0.28 W/(m K).", "By the fitted force constants, the lowest optical mode at Γ is 67 cm⁻¹, moving the atoms mostly perpendicular to c, with 76% of its kinetic energy on K (51% on K1 and 25% on K2) and 23% on S (19% on S1); and the lowest mode of the waves that double the cell, at M, is 38 cm⁻¹, moving the atoms mostly perpendicular to c, with 54% of its kinetic energy on K (27% on K2 and 27% on K1), 31% on S (21% on S2) and 16% on Mn. Under 40 cm⁻¹ the fit can be off by tens of cm⁻¹, and can hide a weak instability. A mode can be low because its atoms are heavy, so these shares needn't show which atom is held most loosely.", "At 600 K its phonons are strongly damped. Heat then also shifts their frequencies, which is left out, and can change the value by a third or more.", "A separate calculation of its harmonic spectrum, by frozen waves, found no imaginary mode at its own wavevectors."]}, "run_times": {"this_property": ["Drawing of randomly displaced supercells: 2 s on 4 vCPUs (Intel Xeon).", "r²SCAN+rVV10 single point, 68 runs (spin-polarised): from 18 s (66 atoms, 3 k-points) to 4.2 min (110 atoms, 12 k-points) on 16 vCPUs, summing to 50 min.", "PBEsol+U single point (22 atoms, 3×3×3 k-mesh, spin-polarised): 29 s on 4 vCPUs (AMD EPYC).", "PBEsol+U single point (22 atoms, 80 k-points, spin-polarised): 17 s on 16 vCPUs (AMD EPYC).", "PBEsol+U relaxation (22 atoms, 3×3×3 k-mesh, spin-polarised, 4 steps): 16 s on 16 vCPUs (AMD EPYC).", "PBEsol+U single point with band energies, 2 runs (22 atoms, 80 k-points, spin-polarised): 27 s (bands at 16 k-points) and 43 s (bands at 51 k-points) on 16 vCPUs (AMD EPYC).", "PBEsol+U DFPT permittivity and Born charges with their ground state (22 atoms, 36 k-points, further k-points of its own for the field's response, spin-polarised): 92 s on 16 vCPUs (AMD EPYC).", "phono3py and FourPhonon, phonon Boltzmann transport with three-phonon scattering and randomly sampled four-phonon processes, after a fit of force constants to given forces (22 atoms, 343 three-phonon q-points): 2.4 min on 16 vCPUs (AMD EPYC).", "Together these used 15 vCPU-hours."]}}